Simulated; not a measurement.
{"material": "amorphous Sn₇₂Mg₂₈ oxide", "family": "amorphous oxide semiconductors", "design": {"base": "Sn", "second": "Mg", "second_percent": 28, "third": null, "third_percent": 0, "fourth": null, "fourth_percent": 0}, "nominal_atomic_percent": {"Mg": 10.29, "O": 63.24, "Sn": 26.47}, "method": "One cell of this glass, which learned potentials quenched from the melt and DFT then relaxed. One cell's values scatter about the glass's. Springs kept the hot anions from pairing. So fast a quench leaves more disorder than a real glass has, and the composition may really crystallise or unmix. VASP then calculated the cells in r²SCAN+rVV10 at one k-point, without spin. A cell counts as relaxed if no force is over 0.15 eV/Å. A learned potential proposes how the ions follow a strain or a field, and directions in which it slides are pinned. That can leave one cell's modulus a fifth too high. The moduli are Voigt's averages, an upper bound. Neighbours are counted within 1.32 times the cation's usual distance to its three nearest anions, and their means are over the cations. The mean bond length averages each kind of bond's median. The formation energy is from the elements' crystals and molecules, whose runs had their own cutoff and k-meshes, with no correction. The electrons' responses are plain r²SCAN's. The spectrum is of independent electrons on a finer mesh, with the empty bands raised by HSE06's shift. Tauc's line is fitted where α is 30,000 to 200,000 per cm, and no gap is given where it ends well below the cells' lowest transitions. The index is at 633 nm, from ε∞ in a finite field, with that spectrum's dispersion.", "check_against_measurements": {"summary": "Against measurements on dense films and bulk glasses of oxides and oxynitrides, this method's mean error, and its root-mean-square error in a change, were: density 1% low and 5% (45 cases); Young's modulus 18% low and 21% (29 cases); index 1% high and 3% (34 cases); dielectric constant κ 3% low and 37% (76 cases); Tauc gap 13% low and 23% (31 cases, and 1 with no value). Over amorphous materials of all sorts, they were 1% high and 2% for 50 bond lengths, and 1% high and 13% for 53 coordination numbers. No formation energy or thermal conductivity was compared.", "properties": {"density": {"bar": "met", "least_change_taken_as_resolved": "12%"}, "Young's modulus": {"bar": "missed, with an error in a change of 21% (23% among films), against a bar of 11% and 64% for predicting no change", "least_change_taken_as_resolved": "26%"}, "refractive index": {"bar": "missed, with an error in a change of 4.1% among films, against a bar of 3.5% and 19% for predicting no change", "least_change_taken_as_resolved": "7%"}, "dielectric constant κ": {"bar": "missed, with an error in a change of 37% (45% among films), against a bar of 15% and 90% for predicting no change", "least_change_taken_as_resolved": "57%"}, "mean bond length": {"bar": "missed, with an error in a change of 2.7% among films, against a bar of 2% and 22% for predicting no change", "least_change_taken_as_resolved": "4%"}, "mean coordination number": {"bar": "missed, with an error in a change of 13% (15% among films), against a bar of 10% and 69% for predicting no change", "least_change_taken_as_resolved": "17%"}}}, "atoms_in_the_cell": {"Mg": 10, "O": 62, "Sn": 26}, "density_g_per_cm3": 5.907, "youngs_modulus_gpa": 133.967, "mean_coordination": 5.639, "mean_bond_length_angstrom": 2.054, "formation_energy_ev_per_atom": -2.008, "bulk_modulus_gpa": 109.014, "shear_modulus_gpa": 51.717, "failures": [], "structure_from_the_learned_potential": {"cubic_cell_side_angstrom": 10.685, "positions_angstrom": {"Mg": [[1.154, 6.63, 7.456], [6.207, 2.367, 5.513], [9.493, 9.401, 0.639], [7.671, 8.772, 6.426], [1.279, 1.038, 9.975], [9.871, 8.392, 4.3], [5.71, 8.372, 8.195], [8.962, 2.537, 0.912], [5.075, 0.207, 0.87], [3.454, 8.099, 10.136]], "O": [[4.737, 5.599, 4.115], [9.91, 0.042, 3.916], [3.168, 1.303, 7.336], [5.933, 0.95, 9.924], [9.497, 9.665, 6.332], [4.341, 2.984, 5.082], [3.36, 9.416, 5.575], [1.358, 8.616, 6.911], [7.954, 1.816, 4.408], [5.416, 6.827, 1.271], [5.738, 8.0, 6.186], [7.561, 5.753, 2.526], [3.171, 1.843, 10.008], [4.753, 6.582, 9.15], [6.166, 7.754, 3.726], [3.609, 9.6, 0.758], [4.06, 9.241, 8.662], [9.761, 4.561, 4.657], [2.845, 6.48, 6.378], [10.341, 7.672, 10.641], [7.774, 8.186, 0.143], [0.608, 2.438, 8.716], [1.006, 8.579, 3.564], [1.317, 10.231, 8.806], [0.96, 2.101, 0.866], [0.203, 6.91, 5.429], [4.323, 4.528, 1.494], [8.214, 7.042, 5.443], [4.3, 1.747, 1.876], [6.354, 9.926, 2.068], [8.44, 2.428, 9.765], [7.285, 5.259, 10.223], [8.88, 1.822, 7.312], [8.991, 0.671, 1.518], [3.065, 3.981, 7.565], [0.167, 4.647, 7.319], [2.303, 3.185, 2.918], [7.264, 9.936, 4.865], [9.279, 10.264, 9.407], [10.044, 2.876, 2.789], [8.21, 4.701, 7.6], [5.072, 0.606, 4.447], [7.334, 3.209, 1.82], [6.203, 2.013, 7.458], [2.453, 7.207, 1.13], [2.27, 5.921, 3.76], [7.276, 7.098, 8.264], [2.112, 0.428, 3.202], [0.668, 10.093, 1.15], [3.636, 8.259, 3.406], [6.958, 9.87, 7.841], [1.77, 3.853, 5.312], [2.182, 4.496, 10.61], [8.773, 8.76, 2.648], [1.978, 6.665, 9.241], [9.94, 5.09, 9.957], [5.39, 5.243, 6.662], [9.914, 7.267, 8.004], [0.11, 5.389, 1.984], [7.025, 4.29, 4.941], [0.716, 1.352, 5.846], [5.037, 3.928, 9.354]], "Sn": [[2.786, 9.98, 7.417], [7.071, 7.87, 1.973], [7.615, 0.811, 8.7], [3.813, 6.376, 2.474], [0.843, 6.085, 0.299], [0.27, 0.993, 2.41], [2.239, 9.239, 2.113], [8.719, 6.796, 9.707], [3.577, 1.712, 3.748], [10.412, 9.27, 8.079], [2.91, 2.94, 1.0], [6.293, 4.858, 1.216], [3.363, 5.175, 9.138], [6.362, 6.254, 5.105], [0.818, 4.445, 3.557], [2.108, 7.76, 4.997], [3.583, 4.785, 5.596], [9.479, 0.925, 5.669], [4.667, 1.967, 8.691], [9.604, 3.536, 8.589], [6.339, 5.302, 8.417], [5.242, 9.308, 4.672], [8.282, 3.803, 3.518], [1.55, 2.724, 6.99], [7.913, 10.67, 3.12], [9.469, 5.754, 6.282]]}}, "structure_relaxed_by_dft": {"cubic_cell_side_angstrom": 10.67, "positions_angstrom": {"Mg": [[1.158, 6.617, 7.436], [6.208, 2.362, 5.507], [9.478, 9.396, 0.633], [7.666, 8.754, 6.426], [1.266, 1.012, 9.975], [9.848, 8.348, 4.288], [5.692, 8.356, 8.183], [8.943, 2.536, 0.915], [5.066, 0.205, 0.87], [3.414, 8.112, 10.104]], "O": [[4.732, 5.591, 4.104], [9.894, 0.043, 3.91], [3.157, 1.308, 7.321], [5.921, 0.95, 9.917], [9.484, 9.648, 6.335], [4.351, 2.978, 5.074], [3.371, 9.405, 5.566], [1.356, 8.605, 6.885], [7.941, 1.818, 4.399], [5.412, 6.816, 1.265], [5.739, 7.99, 6.176], [7.563, 5.741, 2.518], [3.155, 1.844, 9.992], [4.753, 6.588, 9.143], [6.161, 7.739, 3.715], [3.593, 9.599, 0.748], [4.057, 9.249, 8.644], [9.753, 4.53, 4.669], [2.851, 6.47, 6.365], [10.335, 7.679, 10.6], [7.772, 8.172, 0.14], [0.6, 2.413, 8.711], [0.996, 8.566, 3.559], [1.332, 10.186, 8.815], [0.955, 2.098, 0.867], [0.217, 6.874, 5.415], [4.309, 4.522, 1.49], [8.219, 7.034, 5.421], [4.287, 1.743, 1.873], [6.339, 9.904, 2.066], [8.419, 2.427, 9.756], [7.28, 5.252, 10.213], [8.855, 1.825, 7.296], [8.975, 0.666, 1.512], [3.067, 3.979, 7.564], [0.182, 4.633, 7.32], [2.292, 3.186, 2.914], [7.262, 9.923, 4.864], [9.271, 10.263, 9.394], [10.029, 2.879, 2.778], [8.202, 4.692, 7.598], [5.073, 0.604, 4.426], [7.307, 3.198, 1.822], [6.19, 2.01, 7.45], [2.441, 7.207, 1.125], [2.263, 5.926, 3.746], [7.268, 7.089, 8.242], [2.105, 0.426, 3.212], [0.662, 10.082, 1.147], [3.639, 8.255, 3.394], [6.947, 9.852, 7.839], [1.776, 3.844, 5.307], [2.177, 4.503, 10.598], [8.762, 8.745, 2.638], [1.974, 6.67, 9.223], [9.929, 5.083, 9.947], [5.388, 5.237, 6.653], [9.898, 7.245, 7.98], [0.104, 5.403, 1.991], [7.021, 4.289, 4.937], [0.712, 1.339, 5.865], [5.035, 3.922, 9.351]], "Sn": [[2.778, 9.977, 7.395], [7.065, 7.851, 1.964], [7.599, 0.813, 8.692], [3.807, 6.373, 2.464], [0.835, 6.084, 0.296], [0.267, 0.993, 2.412], [2.232, 9.229, 2.111], [8.707, 6.783, 9.685], [3.57, 1.714, 3.746], [10.402, 9.246, 8.08], [2.894, 2.938, 0.996], [6.28, 4.847, 1.212], [3.36, 5.18, 9.129], [6.359, 6.247, 5.094], [0.816, 4.453, 3.562], [2.106, 7.755, 4.99], [3.59, 4.773, 5.592], [9.463, 0.913, 5.665], [4.653, 1.965, 8.683], [9.591, 3.522, 8.581], [6.331, 5.292, 8.406], [5.24, 9.295, 4.656], [8.273, 3.787, 3.515], [1.544, 2.731, 6.99], [7.901, 10.656, 3.112], [9.461, 5.738, 6.278]]}}, "run_times": ["melt and quench on the learned potential PET-MAD-S 1.6 (with VASP's single points, to correct its pressure), 6 runs (98 to 100 atoms): 3,033 to 6,235 s each on 16 vCPUs (AMD EPYC).", "r²SCAN+rVV10 relaxation in VASP, 6 runs (98 to 100 atoms): 297 to 685 s each on 16 vCPUs (AMD EPYC, Intel Xeon).", "r²SCAN response to a field in VASP, 4 runs (98 atoms): 1,084 to 1,848 s each on 16 vCPUs (AMD EPYC, Intel Xeon).", "r²SCAN response to a field in VASP (again, by damped steps, as the Born charges had missed their sum rule) (98 atoms): 4,999 s on 16 vCPUs (AMD EPYC).", "r²SCAN+rVV10 force constants in VASP, 4 runs (98 atoms): 616 to 1,197 s each on 16 vCPUs (AMD EPYC, Intel Xeon).", "r²SCAN+rVV10 elastic constants in VASP, with no result: 1,374 s on 16 vCPUs (AMD EPYC).", "HSE06 levels in VASP, 4 runs (98 atoms): 129 to 478 s each on 16 vCPUs (AMD EPYC, Intel Xeon).", "r²SCAN optical spectrum in VASP, 4 runs (98 atoms): 1,283 to 2,948 s each on 16 vCPUs (AMD EPYC).", "r²SCAN+rVV10 elastic constants in VASP, 5 runs (98 to 100 atoms): 979 to 1,146 s each on 16 vCPUs (AMD EPYC, Intel Xeon)."]}